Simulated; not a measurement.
{"series": "Selective deposition: a layer of tBuCOOH [pivalic acid] on each surface", "what_changes": "the surface", "about": "These values are gathered from the members' own records, and the series may have further members that aren't given here. A pair of members is compared in the methods that have both. The methods disagree on it if two put it in opposite orders, each by more than any stated margin, and it's otherwise too close to tell if one is within that margin. Signs are counted likewise. A percentage is null where the mean size is within the margin. Agreement between methods doesn't show that they're right.", "quantities": [{"quantity": "the energy of adding the first molecule, in eV", "methods_and_checks": [{"for": ["amorphous Al₂O₃ with 7.2 OH per nm²", "amorphous HfO₂ with 6.7 OH per nm²", "amorphous SiO₂ with 4.1 OH per nm²", "amorphous Si₃N₄ with 4.3 NH₂ and 4.3 NH per nm²", "methylated amorphous SiO₂ (a model of SiOCH), with 2.8 Si–CH₃ and 1.4 OH per nm²"], "about": "Plane-wave PAW DFT on slabs in the DFT code, with no zero-point terms. Learned potentials proposed the packings, r²SCAN+rVV10 relaxed them, and any other method is a single point on those. Each energy is that of its own equation, and the full layer is by our own criterion. A lower packing may exist. This method's transition states missed our check against measurements: r²SCAN+rVV10 put 18 of 19, mostly of small molecules on silicon and metals, lower against the gas than experiments do, and was off by 0.38 eV on average (76% of their mean size, or 3.7 decades in a rate at 250 °C), and rev-vdW-DF2 by 0.30 eV (59%). A second check judged r²SCAN+rVV10's mean errors by pass marks that we fixed beforehand. Its measurements are mostly of small molecules, and its desorptions mostly of weakly bound ones, near 200 K. The 55 free-energy barriers to desorption from metals were 22% off, mostly too high, which passes, but is no better than guessing one value for all (rev-vdW-DF2 was 30% off, mostly too low, and misses). Without Au and Ag r²SCAN+rVV10's error is 32%, which would miss. The 31 on bare oxides and graphite were 18% off, which passes (rev-vdW-DF2 was 29% off, and misses). The 20 prefactors of desorption were 1.5 decades off, mostly too high, which only just passes, but is no better than guessing one value for all. The 16 free-energy barriers to a first reaction on metals were 26% off, mostly too low, which misses (rev-vdW-DF2 was 26% off, mostly too low, and misses). The 14 free-energy barriers to a layer's decomposition on metals were 51% off, mostly too high, which misses, and is no better than guessing one value for all (rev-vdW-DF2 was 50% off, and misses). The worst was four times too high, in a perfect layer that left its fragments no free site, and 3 more layers gave no value. The 10 chances that a precursor reacts at a collision were 4.2 decades off, too high in 8, which misses, and is no better than guessing one value for all (rev-vdW-DF2 was 4.0 decades off, too high in 8, and misses). About half of those references are our estimates from the dose that saturates a face, whereas the calculation is for its best site. The 12 chances that H₂ or CH₄ reacts at a collision with a metal were 1.6 decades off, too high in 12, which passes (rev-vdW-DF2 was 1.0 decades off, too high in 10, and passes). The 43 full layers' densities were 27% off, which misses. On metals the outcome was right for 42 of 43 molecules that react on heating, and 18 of 27 that leave whole, which misses. Another 5 of its slowest cases hadn't ended. No rate was checked for a precursor of Mo, Ru or Hf, on a native oxide, or for any precursor on a layer. These are calculated steps on ideal slabs, and no forecast of whether or where a film grows, even where the methods agree. A rule that we built on such steps called 22 of 50 published cases of selective deposition rightly (44%), where always saying “no selectivity” gets 25."}, {"for": ["bare Cu(111)", "bare Mo(110)", "bare Ru(0001)", "bare TiN(100)"], "about": "Plane-wave PAW DFT on slabs in the DFT code, with no zero-point terms. Learned potentials proposed the packings, r²SCAN+rVV10 relaxed them, and any other method is a single point on those. Each energy is that of its own equation, and the full layer is by our own criterion. A lower packing may exist. This method's transition states missed our check against measurements: r²SCAN+rVV10 put 18 of 19, mostly of small molecules on silicon and metals, lower against the gas than experiments do, and was off by 0.38 eV on average (76% of their mean size, or 3.7 decades in a rate at 250 °C), and rev-vdW-DF2 by 0.30 eV (59%). A second check judged r²SCAN+rVV10's mean errors by pass marks that we fixed beforehand. Its measurements are mostly of small molecules, and its desorptions mostly of weakly bound ones, near 200 K. The 55 free-energy barriers to desorption from metals were 22% off, mostly too high, which passes, but is no better than guessing one value for all (rev-vdW-DF2 was 30% off, mostly too low, and misses). Without Au and Ag r²SCAN+rVV10's error is 32%, which would miss. The 31 on bare oxides and graphite were 18% off, which passes (rev-vdW-DF2 was 29% off, and misses). The 20 prefactors of desorption were 1.5 decades off, mostly too high, which only just passes, but is no better than guessing one value for all. The 16 free-energy barriers to a first reaction on metals were 26% off, mostly too low, which misses (rev-vdW-DF2 was 26% off, mostly too low, and misses). The 14 free-energy barriers to a layer's decomposition on metals were 51% off, mostly too high, which misses, and is no better than guessing one value for all (rev-vdW-DF2 was 50% off, and misses). The worst was four times too high, in a perfect layer that left its fragments no free site, and 3 more layers gave no value. The 10 chances that a precursor reacts at a collision were 4.2 decades off, too high in 8, which misses, and is no better than guessing one value for all (rev-vdW-DF2 was 4.0 decades off, too high in 8, and misses). About half of those references are our estimates from the dose that saturates a face, whereas the calculation is for its best site. The 12 chances that H₂ or CH₄ reacts at a collision with a metal were 1.6 decades off, too high in 12, which passes (rev-vdW-DF2 was 1.0 decades off, too high in 10, and passes). The 43 full layers' densities were 27% off, which misses. On metals the outcome was right for 42 of 43 molecules that react on heating, and 18 of 27 that leave whole, which misses. Another 5 of its slowest cases hadn't ended. No rate was checked for a precursor of Mo, Ru or Hf, on a native oxide, or for any precursor on a layer. The agreement is also counted without RPBE, for lack of a dispersion term. These are calculated steps on ideal slabs, and no forecast of whether or where a film grows, even where the methods agree. A rule that we built on such steps called 22 of 50 published cases of selective deposition rightly (44%), where always saying “no selectivity” gets 25."}], "members": [{"member": "amorphous Al₂O₃ with 7.2 OH per nm²", "note": "tBuCOOH + OH* → C₅H₉O₂* + H₂O, up to 3.6 per nm².", "r²SCAN+rVV10": -1.0, "rev-vdW-DF2": -0.84, "optB88-vdW": -1.0, "HSE06-D3(BJ)": -1.01, "ωB97M-V": -1.12}, {"member": "amorphous HfO₂ with 6.7 OH per nm²", "note": "tBuCOOH + OH* → C₅H₉O₂* + H₂O, up to 3.3 per nm².", "r²SCAN+rVV10": -0.73, "rev-vdW-DF2": -0.62, "optB88-vdW": -0.71, "HSE06-D3(BJ)": -0.7, "ωB97M-V": -0.74}, {"member": "amorphous SiO₂ with 4.1 OH per nm²", "note": "tBuCOOH + OH* → C₅H₉O₂* + H₂O, up to 2.8 per nm².", "r²SCAN+rVV10": -0.32, "rev-vdW-DF2": -0.27, "optB88-vdW": -0.41, "HSE06-D3(BJ)": -0.35, "ωB97M-V": -0.37}, {"member": "amorphous Si₃N₄ with 4.3 NH₂ and 4.3 NH per nm²", "note": "tBuCOOH + NH₂* → C₅H₉O₂* + NH₃, up to 3.4 per nm².", "r²SCAN+rVV10": -0.86, "rev-vdW-DF2": -0.8, "optB88-vdW": -0.97, "HSE06-D3(BJ)": -0.87, "ωB97M-V": -0.93}, {"member": "bare Cu(111)", "note": "tBuCOOH → C₅H₉O₂* + ½ H₂ (scission of its O–H bond), up to 3.4 per nm².", "r²SCAN+rVV10": -0.93, "rev-vdW-DF2": -0.63, "optB88-vdW": -0.78, "RPBE": 0.2}, {"member": "bare Mo(110)", "note": "tBuCOOH → C₅H₉O* + O* + ½ H₂ (scission of its O–H bond, in whose relaxed product other bonds changed too (C–O parted)), up to 2.6 per nm². Its own record lists a doubt.", "r²SCAN+rVV10": -4.25, "rev-vdW-DF2": -3.93, "optB88-vdW": -4.0, "RPBE": -2.33}, {"member": "bare Ru(0001)", "note": "tBuCOOH → C₅H₉O₂* + ½ H₂ (scission of its O–H bond), up to 3.8 per nm².", "r²SCAN+rVV10": -1.71, "rev-vdW-DF2": -1.49, "optB88-vdW": -1.61, "RPBE": -0.54}, {"member": "bare TiN(100)", "note": "tBuCOOH → C₅H₉O₂* + ½ H₂ (scission of its O–H bond at the face's N), up to 3.9 per nm². Its own record lists a doubt.", "r²SCAN+rVV10": -2.63, "rev-vdW-DF2": -2.32, "optB88-vdW": -2.52, "RPBE": -1.48}, {"member": "methylated amorphous SiO₂ (a model of SiOCH), with 2.8 Si–CH₃ and 1.4 OH per nm²", "note": "tBuCOOH + OH* → C₅H₉O₂* + H₂O, up to 0.7 per nm². Its own record lists a doubt.", "r²SCAN+rVV10": -0.14, "rev-vdW-DF2": -0.08, "optB88-vdW": -0.24, "HSE06-D3(BJ)": -0.17, "ωB97M-V": -0.21}], "agreement": {"margin": 0.03, "all methods but RPBE": {"on_each_member's_sign": {"agree": 9, "disagree": 0}, "on_each_pair's_order": {"agree": 33, "disagree": 1, "too_close_to_tell": 2}}, "all methods": {"on_each_member's_sign": {"agree": 8, "disagree": 1}, "on_each_pair's_order": {"agree": 33, "disagree": 1, "too_close_to_tell": 2}}, "rev-vdW-DF2 against r²SCAN+rVV10": {"on_each_member's_sign": {"agree": 9, "disagree": 0}, "on_each_pair's_order": {"agree": 34, "disagree": 1, "too_close_to_tell": 1}, "mean_difference": 0.177, "mean_absolute_difference_as_percent_of_the_mean_size": 12.6, "mean_absolute_difference_in_changes_between_members_as_percent_of_their_mean_size": 9.5}, "optB88-vdW against r²SCAN+rVV10": {"on_each_member's_sign": {"agree": 9, "disagree": 0}, "on_each_pair's_order": {"agree": 34, "disagree": 1, "too_close_to_tell": 1}, "mean_difference": 0.0367, "mean_absolute_difference_as_percent_of_the_mean_size": 7.4, "mean_absolute_difference_in_changes_between_members_as_percent_of_their_mean_size": 10.6}, "HSE06-D3(BJ) against r²SCAN+rVV10": {"on_each_member's_sign": {"agree": 5, "disagree": 0}, "on_each_pair's_order": {"agree": 10, "disagree": 0}, "mean_difference": -0.01, "mean_absolute_difference_as_percent_of_the_mean_size": 3.6, "mean_absolute_difference_in_changes_between_members_as_percent_of_their_mean_size": 6.2}, "ωB97M-V against r²SCAN+rVV10": {"on_each_member's_sign": {"agree": 5, "disagree": 0}, "on_each_pair's_order": {"agree": 10, "disagree": 0}, "mean_difference": -0.064, "mean_absolute_difference_as_percent_of_the_mean_size": 10.5, "mean_absolute_difference_in_changes_between_members_as_percent_of_their_mean_size": 10.6}, "RPBE against r²SCAN+rVV10": {"on_each_member's_sign": {"agree": 3, "disagree": 1}, "on_each_pair's_order": {"agree": 6, "disagree": 0}, "mean_difference": 1.34, "mean_absolute_difference_as_percent_of_the_mean_size": 56.4, "mean_absolute_difference_in_changes_between_members_as_percent_of_their_mean_size": 22.0}}}, {"quantity": "the mean energy of adding a molecule, up to the full layer, in eV", "methods_and_checks": [{"for": ["amorphous Al₂O₃ with 7.2 OH per nm²", "amorphous HfO₂ with 6.7 OH per nm²", "amorphous SiO₂ with 4.1 OH per nm²", "amorphous Si₃N₄ with 4.3 NH₂ and 4.3 NH per nm²", "methylated amorphous SiO₂ (a model of SiOCH), with 2.8 Si–CH₃ and 1.4 OH per nm²"], "about": "Plane-wave PAW DFT on slabs in the DFT code, with no zero-point terms. Learned potentials proposed the packings, r²SCAN+rVV10 relaxed them, and any other method is a single point on those. Each energy is that of its own equation, and the full layer is by our own criterion. A lower packing may exist. This method's transition states missed our check against measurements: r²SCAN+rVV10 put 18 of 19, mostly of small molecules on silicon and metals, lower against the gas than experiments do, and was off by 0.38 eV on average (76% of their mean size, or 3.7 decades in a rate at 250 °C), and rev-vdW-DF2 by 0.30 eV (59%). A second check judged r²SCAN+rVV10's mean errors by pass marks that we fixed beforehand. Its measurements are mostly of small molecules, and its desorptions mostly of weakly bound ones, near 200 K. The 55 free-energy barriers to desorption from metals were 22% off, mostly too high, which passes, but is no better than guessing one value for all (rev-vdW-DF2 was 30% off, mostly too low, and misses). Without Au and Ag r²SCAN+rVV10's error is 32%, which would miss. The 31 on bare oxides and graphite were 18% off, which passes (rev-vdW-DF2 was 29% off, and misses). The 20 prefactors of desorption were 1.5 decades off, mostly too high, which only just passes, but is no better than guessing one value for all. The 16 free-energy barriers to a first reaction on metals were 26% off, mostly too low, which misses (rev-vdW-DF2 was 26% off, mostly too low, and misses). The 14 free-energy barriers to a layer's decomposition on metals were 51% off, mostly too high, which misses, and is no better than guessing one value for all (rev-vdW-DF2 was 50% off, and misses). The worst was four times too high, in a perfect layer that left its fragments no free site, and 3 more layers gave no value. The 10 chances that a precursor reacts at a collision were 4.2 decades off, too high in 8, which misses, and is no better than guessing one value for all (rev-vdW-DF2 was 4.0 decades off, too high in 8, and misses). About half of those references are our estimates from the dose that saturates a face, whereas the calculation is for its best site. The 12 chances that H₂ or CH₄ reacts at a collision with a metal were 1.6 decades off, too high in 12, which passes (rev-vdW-DF2 was 1.0 decades off, too high in 10, and passes). The 43 full layers' densities were 27% off, which misses. On metals the outcome was right for 42 of 43 molecules that react on heating, and 18 of 27 that leave whole, which misses. Another 5 of its slowest cases hadn't ended. No rate was checked for a precursor of Mo, Ru or Hf, on a native oxide, or for any precursor on a layer. These are calculated steps on ideal slabs, and no forecast of whether or where a film grows, even where the methods agree. A rule that we built on such steps called 22 of 50 published cases of selective deposition rightly (44%), where always saying “no selectivity” gets 25."}, {"for": ["bare Cu(111)", "bare Mo(110)", "bare Ru(0001)", "bare TiN(100)"], "about": "Plane-wave PAW DFT on slabs in the DFT code, with no zero-point terms. Learned potentials proposed the packings, r²SCAN+rVV10 relaxed them, and any other method is a single point on those. Each energy is that of its own equation, and the full layer is by our own criterion. A lower packing may exist. This method's transition states missed our check against measurements: r²SCAN+rVV10 put 18 of 19, mostly of small molecules on silicon and metals, lower against the gas than experiments do, and was off by 0.38 eV on average (76% of their mean size, or 3.7 decades in a rate at 250 °C), and rev-vdW-DF2 by 0.30 eV (59%). A second check judged r²SCAN+rVV10's mean errors by pass marks that we fixed beforehand. Its measurements are mostly of small molecules, and its desorptions mostly of weakly bound ones, near 200 K. The 55 free-energy barriers to desorption from metals were 22% off, mostly too high, which passes, but is no better than guessing one value for all (rev-vdW-DF2 was 30% off, mostly too low, and misses). Without Au and Ag r²SCAN+rVV10's error is 32%, which would miss. The 31 on bare oxides and graphite were 18% off, which passes (rev-vdW-DF2 was 29% off, and misses). The 20 prefactors of desorption were 1.5 decades off, mostly too high, which only just passes, but is no better than guessing one value for all. The 16 free-energy barriers to a first reaction on metals were 26% off, mostly too low, which misses (rev-vdW-DF2 was 26% off, mostly too low, and misses). The 14 free-energy barriers to a layer's decomposition on metals were 51% off, mostly too high, which misses, and is no better than guessing one value for all (rev-vdW-DF2 was 50% off, and misses). The worst was four times too high, in a perfect layer that left its fragments no free site, and 3 more layers gave no value. The 10 chances that a precursor reacts at a collision were 4.2 decades off, too high in 8, which misses, and is no better than guessing one value for all (rev-vdW-DF2 was 4.0 decades off, too high in 8, and misses). About half of those references are our estimates from the dose that saturates a face, whereas the calculation is for its best site. The 12 chances that H₂ or CH₄ reacts at a collision with a metal were 1.6 decades off, too high in 12, which passes (rev-vdW-DF2 was 1.0 decades off, too high in 10, and passes). The 43 full layers' densities were 27% off, which misses. On metals the outcome was right for 42 of 43 molecules that react on heating, and 18 of 27 that leave whole, which misses. Another 5 of its slowest cases hadn't ended. No rate was checked for a precursor of Mo, Ru or Hf, on a native oxide, or for any precursor on a layer. The agreement is also counted without RPBE, for lack of a dispersion term. These are calculated steps on ideal slabs, and no forecast of whether or where a film grows, even where the methods agree. A rule that we built on such steps called 22 of 50 published cases of selective deposition rightly (44%), where always saying “no selectivity” gets 25."}], "members": [{"member": "amorphous Al₂O₃ with 7.2 OH per nm²", "note": "tBuCOOH + OH* → C₅H₉O₂* + H₂O, up to 3.6 per nm².", "r²SCAN+rVV10": -0.76, "rev-vdW-DF2": -0.68, "optB88-vdW": -0.88, "HSE06-D3(BJ)": -0.79, "ωB97M-V": -0.84}, {"member": "amorphous HfO₂ with 6.7 OH per nm²", "note": "tBuCOOH + OH* → C₅H₉O₂* + H₂O, up to 3.3 per nm².", "r²SCAN+rVV10": -0.78, "rev-vdW-DF2": -0.65, "optB88-vdW": -0.84, "HSE06-D3(BJ)": -0.8, "ωB97M-V": -0.86}, {"member": "amorphous SiO₂ with 4.1 OH per nm²", "note": "tBuCOOH + OH* → C₅H₉O₂* + H₂O, up to 2.8 per nm².", "r²SCAN+rVV10": -0.07, "rev-vdW-DF2": -0.01, "optB88-vdW": -0.2, "HSE06-D3(BJ)": -0.09, "ωB97M-V": -0.15}, {"member": "amorphous Si₃N₄ with 4.3 NH₂ and 4.3 NH per nm²", "note": "tBuCOOH + NH₂* → C₅H₉O₂* + NH₃, up to 3.4 per nm².", "r²SCAN+rVV10": -0.64, "rev-vdW-DF2": -0.55, "optB88-vdW": -0.76, "HSE06-D3(BJ)": -0.61, "ωB97M-V": -0.73}, {"member": "bare Cu(111)", "note": "tBuCOOH → C₅H₉O₂* + ½ H₂ (scission of its O–H bond), up to 3.4 per nm².", "r²SCAN+rVV10": -1.0, "rev-vdW-DF2": -0.67, "optB88-vdW": -0.89, "RPBE": 0.67}, {"member": "bare Mo(110)", "note": "tBuCOOH → C₅H₉O* + O* + ½ H₂ (scission of its O–H bond, in whose relaxed product other bonds changed too (C–O parted)), up to 2.6 per nm². Its own record lists a doubt.", "r²SCAN+rVV10": -4.09, "rev-vdW-DF2": -3.75, "optB88-vdW": -3.87, "RPBE": -1.97}, {"member": "bare Ru(0001)", "note": "tBuCOOH → C₅H₉O₂* + ½ H₂ (scission of its O–H bond), up to 3.8 per nm².", "r²SCAN+rVV10": -1.6, "rev-vdW-DF2": -1.29, "optB88-vdW": -1.5, "RPBE": 0.36}, {"member": "bare TiN(100)", "note": "tBuCOOH → C₅H₉O₂* + ½ H₂ (scission of its O–H bond at the face's N), up to 3.9 per nm². Its own record lists a doubt.", "r²SCAN+rVV10": -2.45, "rev-vdW-DF2": -2.09, "optB88-vdW": -2.4, "RPBE": -0.54}, {"member": "methylated amorphous SiO₂ (a model of SiOCH), with 2.8 Si–CH₃ and 1.4 OH per nm²", "note": "tBuCOOH + OH* → C₅H₉O₂* + H₂O, up to 0.7 per nm². Its own record lists a doubt.", "r²SCAN+rVV10": -0.14, "rev-vdW-DF2": -0.08, "optB88-vdW": -0.24, "HSE06-D3(BJ)": -0.17, "ωB97M-V": -0.21}], "agreement": {"margin": 0.03, "all methods but RPBE": {"on_each_member's_sign": {"agree": 8, "disagree": 0, "too_close_to_tell": 1}, "on_each_pair's_order": {"agree": 33, "disagree": 0, "too_close_to_tell": 3}}, "all methods": {"on_each_member's_sign": {"agree": 6, "disagree": 2, "too_close_to_tell": 1}, "on_each_pair's_order": {"agree": 33, "disagree": 0, "too_close_to_tell": 3}}, "rev-vdW-DF2 against r²SCAN+rVV10": {"on_each_member's_sign": {"agree": 8, "disagree": 0, "too_close_to_tell": 1}, "on_each_pair's_order": {"agree": 33, "disagree": 0, "too_close_to_tell": 3}, "mean_difference": 0.196, "mean_absolute_difference_as_percent_of_the_mean_size": 15.3, "mean_absolute_difference_in_changes_between_members_as_percent_of_their_mean_size": 11.0}, "optB88-vdW against r²SCAN+rVV10": {"on_each_member's_sign": {"agree": 9, "disagree": 0}, "on_each_pair's_order": {"agree": 34, "disagree": 0, "too_close_to_tell": 2}, "mean_difference": -0.00556, "mean_absolute_difference_as_percent_of_the_mean_size": 8.8, "mean_absolute_difference_in_changes_between_members_as_percent_of_their_mean_size": 10.6}, "HSE06-D3(BJ) against r²SCAN+rVV10": {"on_each_member's_sign": {"agree": 5, "disagree": 0}, "on_each_pair's_order": {"agree": 9, "disagree": 0, "too_close_to_tell": 1}, "mean_difference": -0.014, "mean_absolute_difference_as_percent_of_the_mean_size": 5.4, "mean_absolute_difference_in_changes_between_members_as_percent_of_their_mean_size": 6.4}, "ωB97M-V against r²SCAN+rVV10": {"on_each_member's_sign": {"agree": 5, "disagree": 0}, "on_each_pair's_order": {"agree": 9, "disagree": 0, "too_close_to_tell": 1}, "mean_difference": -0.08, "mean_absolute_difference_as_percent_of_the_mean_size": 16.7, "mean_absolute_difference_in_changes_between_members_as_percent_of_their_mean_size": 2.0}, "RPBE against r²SCAN+rVV10": {"on_each_member's_sign": {"agree": 2, "disagree": 2}, "on_each_pair's_order": {"agree": 6, "disagree": 0}, "mean_difference": 1.92, "mean_absolute_difference_as_percent_of_the_mean_size": 83.8, "mean_absolute_difference_in_changes_between_members_as_percent_of_their_mean_size": 13.8}}}]}